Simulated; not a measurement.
{"kind": "the pinning of a ferroelectric domain wall by a point defect", "material": "Hf₀.₅Zr₀.₅O₂ (ordered, in planes that alternate along c)", "phase": "the polar orthorhombic phase (Pca2₁), with its long axis a, its polar and spacer layers of oxygen stacked along b, and its polar axis c. Its non-polar parent is taken as the cubic fluorite", "condition": "a bulk crystal strained across its polar axis, by +1% in both directions, with c relaxed, as in a film", "wall": "180° wall on (010), with the tetragonal pattern kept and the polar layers in register", "domains": "B is A under the operation (−a,b,−c) about a cation's site of the cubic fluorite. The tetragonal pattern is the oxygen columns' alternating shift along a.", "route": "As the wall moves, each oxygen stays within its own tetrahedron of cations.", "defect": "Zr in place of Hf, neutral", "site": "at (0, 0, 0) of the non-polar parent's cell", "method": "Plane-wave PAW DFT at 0 K, with no applied field and no zero-point energy, in our DFT code, whose builds are named with the runs below. The main method is r²SCAN+rVV10, on whose forces the structures were relaxed. The periodic cell has 216 sites and two walls, and is 46 Å long. Its vectors are held at the clean cell's, midway through a step. The defect repeats every 7.3 Å along the wall, one to 53 Å², and every energy is for that area. One wall was put at 4 places, 5.1 Å apart. At each, the defect began on its own site, wherever the switching had carried that, and its diffusion wasn't searched. Deep in a domain the defect lies 14.1 Å or more from either wall. Each time DFT relaxed it, the learned potential PET-MAD then relaxed 11 shaken copies, and DFT tried the lowest other forms that it found, and those from the wall's other places, if any. PET-MAD also relaxed up to 12 starts each time with one nearby oxygen moved by about 1 Å. DFT tried up to three low forms from those, and any like forms from the other places, short of a hop, which lowered none of the structures. A wall's stated distance leaves out any slide or lean of under a fifth of a step. At its lowest place, the host's moves and any empty site count from a clean cell whose wall lies only about there, which can shift them by 0.1 Å or more. A climbing elastic band joins each place to the next. It began on the clean wall's path, and on another too where PET-MAD found a lower one from other orders of the moving rows. The values in r²SCAN, PBEsol, LDA and HSE06 are single points on the main method's structures, stretched to each one's own lattice, which tend to agree better than separate relaxations would. At this wall the LDA can favour the form halfway through a step, where it usually has no point. So its barriers, which count from a band's ends, can lie far under its highest climbs, as they did by 21 to 69% in three alloys that are rich in Zr. Our DFT code's energies are on a shifted 2×2×1 k-mesh, at a cutoff of 540 eV (510 in HSE06). Its search for lower electronic states was on for each of those points, which were closed shells, without spin.", "numerical_checks": "For 55 cases in AlN, GaN and ZnO, a cell of 1.5 or 2 times the area, with longer columns, changed 54 bindings by 0.012 eV on average (7% of their mean size, and 0.15 eV at most, though some under 0.04 eV rose by half or more), and one by 0.22 eV, or 46% (GaN's N vacancy with a charge of +3, which took another form in the wider cell). But the barrier through the defect, less the clean wall's, fell in 46 of the 47 that have one, on average by about 100% of its mean size, and in nine enough to change its sign. For three defects in PbTiO₃, at 2.25 times the area, those two changes were 27% and 87%. For six at HfO₂'s Pbca wall, at twice the area, they were 7% and 104%, and for a charged vacancy the second changed sign. At another of HfO₂'s (010) walls three bindings fell by 8 to 38%, most for a charged vacancy that had held the wall partway through a step. So barriers, and such bindings, hold only for the cell that is named. Other walls of fluorites, and the niobates, hadn't been compared so. In 16 cases VASP's bindings on the same structures differed by 4% on average. Three times as many shaken copies changed none of 15 defects in AlN, HfO₂ and PbTiO₃ by over 1 meV, but shakes can miss a lower form altogether. Only fluorites can have had such starts, and the method says if they did. ", "series": ["The 180° wall on (010), with the tetragonal pattern kept and the polar layers in register, moving so that each oxygen stays within its own tetrahedron of cations, in Hf₀.₅Zr₀.₅O₂ (ordered, in planes that alternate along c), a bulk crystal strained across its polar axis, by +1% in both directions, with c relaxed, as in a film, with a defect at (0, 0, 0) of the non-polar parent's cell, in a supercell of 216 sites, changing the defect", "The 180° wall on (010), with the tetragonal pattern kept and the polar layers in register, moving so that each oxygen stays within its own tetrahedron of cations, in Hf₀.₅Zr₀.₅O₂ (ordered, in planes that alternate along c), with Zr in place of Hf, neutral, at (0, 0, 0) of the non-polar parent's cell, changing the biaxial strain"], "lab_check": "No measured wall energy, barrier or binding energy was found for HfO₂ or ZrO₂, so these values are unchecked. Of the first twelve 180° walls calculated in Hf₀.₅Zr₀.₅O₂, the main method's lowest is the one that is locally Pbca, which is the one that has been imaged (PMC8814215). That is a weak test, since earlier calculations agree. A preprint's line scans find more La at two of HfO₂'s walls than in the domains (arXiv:2603.15041), and our mark, set beforehand, was that La paired with a vacancy binds by over 0.05 eV at more than half of the walls. It does so at four of the six that were calculated, one of them by only 0.07 eV, and the other two give no binding, since the vacancy hops. That too is weak, as it tests only a sign, and our rule for telling a hop was settled after those runs.", "frame": "The wall lies in the xy plane, with the domain A above it and B below, and a step moves it upwards, so that B grows. From the non-polar parent, A's cations are shifted against its anions towards +x, and B's towards −x, and at a 90° wall both towards +z as well. A row is a line of atoms along x.", "meanings": "The binding energy is how far the lowest of the wall's places lies below the defect deep in the domain that it prefers. It's about zero or negative for a defect that repels the wall. The highest climb is the largest rise from any place to a later one as the wall passes, where steps beyond those calculated are taken to have the clean barrier.", "binding_energy_eV": {"r²SCAN+rVV10": 0.02, "r²SCAN": 0.018, "PBEsol": 0.016, "LDA": 0.018, "HSE06": 0.016}, "energy_deep_in_B_less_that_deep_in_A_eV": {"r²SCAN+rVV10": 0.0, "r²SCAN": 0.001, "PBEsol": 0.0, "LDA": -0.001, "HSE06": 0.001}, "clean_wall's_barrier_eV": {"r²SCAN+rVV10": 0.187, "r²SCAN": 0.203, "PBEsol": 0.179, "LDA": 0.138, "HSE06": 0.206}, "barrier_of_the_step_through_the_defect_upwards_and_downwards_eV": {"r²SCAN+rVV10": [0.135, 0.163], "r²SCAN": [0.147, 0.172], "PBEsol": [0.136, 0.158], "LDA": [0.102, 0.129], "HSE06": [0.157, 0.172]}, "highest_climb_to_pass_the_defect_upwards_and_downwards_eV": {"r²SCAN+rVV10": [0.207, 0.21], "r²SCAN": [0.222, 0.223], "PBEsol": [0.195, 0.197], "LDA": [0.156, 0.162], "HSE06": [0.223, 0.222]}, "agreement": "Every method puts the defect's binding energy to the wall within 0.02 of zero. The methods agree on the sign of the barrier of the step through the defect, as the mean of its two directions, less the clean wall's, and span 48% of the largest value. The methods agree on the sign of the highest climb to pass the defect, in the harder direction, less the clean wall's barrier, and span 29% of the largest value.", "as_the_wall_passes": {"states": ["defect deep in A", "wall 9.0 Å below the defect", "top of band 1", "wall 3.8 Å below the defect", "top of band 2", "wall 1.3 Å above the defect", "top of band 3", "wall 6.3 Å above the defect", "defect deep in B"], "energies_eV": {"r²SCAN+rVV10": [0.0, 0.001, 0.19, 0.008, 0.143, -0.02, 0.172, -0.003, 0.0], "r²SCAN": [0.0, 0.001, 0.204, 0.007, 0.154, -0.018, 0.189, -0.003, 0.001], "PBEsol": [0.0, 0.0, 0.181, 0.005, 0.141, -0.016, 0.167, -0.003, 0.0], "LDA": [0.0, 0.0, 0.143, 0.007, 0.109, -0.019, 0.125, -0.003, -0.001], "HSE06": [0.0, 0.0, 0.204, 0.0, 0.157, -0.016, 0.194, -0.003, 0.001]}}, "in_r²SCAN+rVV10": {"clean_wall_energy_mJ_per_m2": 322, "single_domain": {"lattice_Å": {"a": 5.303, "b": 5.089, "c": 5.032}, "tensile_stress_GPa": {"a": 4.4, "b": 4.6, "c": 0.0}, "change_of_polarisation_as_the_wall_passes_by_Berry_phases_µC_per_cm2": 100.6}, "deep_in_A": {"Zr in place of Hf": {"distances_to_the_nearest_counter_ions_Å": [2.05, 2.13, 2.14, 2.14, 2.16, 2.27, 2.27, 3.27], "Bader_charge": 2.69}, "furthest_move_of_a_host_atom": "O, by 0.02 Å"}, "deep_in_B": {"Zr in place of Hf": {"distances_to_the_nearest_counter_ions_Å": [2.05, 2.13, 2.14, 2.14, 2.16, 2.27, 2.27, 3.27], "Bader_charge": 2.69}, "furthest_move_of_a_host_atom": "O, by 0.02 Å"}, "at_the_lowest_of_the_wall's_places": {"Zr in place of Hf": {"distances_to_the_nearest_counter_ions_Å": [2.05, 2.07, 2.11, 2.11, 2.24, 2.3, 2.37, 3.04], "Bader_charge": 2.69}, "furthest_move_of_a_host_atom": "O, by 0.04 Å"}}, "from_the_last_filled_level_to_the_first_empty_one_on_the_k-mesh_deep_in_A_deep_in_B_and_at_the_lowest_place_eV": {"r²SCAN+rVV10": [4.39, 4.39, 4.41], "HSE06": [5.51, 5.51, 5.53], "with_the_walls_and_no_defect": {"r²SCAN+rVV10": 4.42, "HSE06": 5.54}}, "structure_in_r²SCAN+rVV10": {"about": "The atoms within 3.9 Å of the defect at the lowest of the wall's places, in Å from it.", "atoms": ["Zr 0.000 0.000 0.000", "O -0.881 0.913 -1.610", "O -1.302 -1.022 1.249", "O 1.717 -0.628 -1.044", "O 1.194 1.178 1.286", "O -0.817 -1.773 -1.099", "O 1.201 -1.545 1.212", "O -1.301 1.576 1.200", "O 1.627 1.982 -1.629", "Zr 2.363 -0.078 2.490", "Zr -2.467 -2.491 -0.032", "Hf -0.105 -2.547 2.449", "O -3.331 -0.620 -1.049", "Zr 2.560 -2.494 -0.030", "Zr -2.672 -0.069 2.483", "Zr 2.461 0.230 -2.698", "Hf -0.100 2.759 2.452", "O 0.696 -0.797 3.545", "Zr -2.579 0.229 -2.700", "Zr -2.472 2.809 -0.030", "Hf -0.062 2.594 -2.719", "O -0.806 3.530 -1.087", "Zr 2.566 2.812 -0.032", "Hf -0.059 -2.711 -2.719"]}, "run_times": ["r²SCAN+rVV10 relaxation of the unit cell in our DFT code, with starts or steps proposed by the learned potential PET-MAD, and its Berry phases, 2 runs (12 atoms): 55 to 118 s each on 8 vCPUs (AMD EPYC).", "r²SCAN+rVV10 relaxations and elastic bands of a clean wall in our DFT code, with starts or steps proposed by the learned potential PET-MAD and a rough term for long-range fields (108 atoms): 3,189 s on 16 vCPUs (Intel Xeon).", "r²SCAN+rVV10 single points in our DFT code, with a search for lower electronic states, 3 runs (108 to 216 atoms): 496 to 2,562 s each on 16 vCPUs (AMD EPYC, Intel Xeon).", "r²SCAN+rVV10 relaxations and elastic bands of the clean wall in the defect's cell, in our DFT code, with starts or steps proposed by the learned potential PET-MAD (216 atoms): 3,332 s on 32 vCPUs (Intel Xeon).", "r²SCAN+rVV10 relaxations of the defect with the wall at one place, in our DFT code, with starts or steps proposed by the learned potential PET-MAD, 6 runs (216 atoms): 282 to 853 s each on 16 vCPUs (AMD EPYC, Intel Xeon).", "r²SCAN+rVV10 relaxations in our DFT code, where the defect's forms at the wall's places differed, from each other's: 6 s on 16 vCPUs (AMD EPYC).", "a search by the learned potential PET-MAD for forms of the defect with one anion moved far, and r²SCAN+rVV10 relaxations in our DFT code of any low ones, 6 runs: 84 to 211 s each on 16 vCPUs (AMD EPYC, Intel Xeon).", "r²SCAN+rVV10 elastic bands of one step of the wall, in our DFT code, with starts or steps proposed by the learned potential PET-MAD, 3 runs (216 atoms): 1,708 to 2,871 s each on 16 vCPUs (AMD EPYC, Intel Xeon).", "r²SCAN relaxation of the unit cell in our DFT code, with starts or steps proposed by the learned potential PET-MAD, and its Berry phases, 2 runs (12 atoms): 61 to 97 s each on 8 vCPUs (AMD EPYC).", "r²SCAN single points in our DFT code, with a search for lower electronic states, 2 runs (216 atoms): 2,855 to 4,846 s each on 16 vCPUs (Intel Xeon).", "PBEsol relaxation of the unit cell in our DFT code, with starts or steps proposed by the learned potential PET-MAD, and its Berry phases, 2 runs (12 atoms): 62 to 91 s each on 8 vCPUs (AMD EPYC).", "PBEsol single points in our DFT code, with a search for lower electronic states, 2 runs (216 atoms): 517 to 1,165 s each on 16 vCPUs (Intel Xeon).", "LDA relaxation of the unit cell in our DFT code, with starts or steps proposed by the learned potential PET-MAD, and its Berry phases, 2 runs (12 atoms): 55 to 94 s each on 8 vCPUs (AMD EPYC).", "LDA single points in our DFT code, with a search for lower electronic states, 2 runs (216 atoms): 250 to 931 s each on 16 vCPUs (AMD EPYC, Intel Xeon).", "HSE06 relaxation of the unit cell in our DFT code, with starts or steps proposed by the learned potential PET-MAD, 2 runs (12 atoms): 60 to 105 s each on 8 vCPUs (AMD EPYC).", "HSE06 single points in our DFT code, with a search for lower electronic states, 2 runs (216 atoms): 3,801 to 11,587 s each on 32 vCPUs (Intel Xeon)."]}